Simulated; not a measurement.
{"formula": "Ba2CoAuN", "space_group": "P4/mmm", "property": "surface energy and work function", "of": {"face": "(0 0 1)", "terminations": ["Ba2N, with CoAu at 1.79 Å beneath it as cut", "CoAu, with Ba2N at 1.79 Å beneath it as cut"]}, "method": {"name": "r²SCAN on a slab", "program": "dft", "known_error": "In our r²SCAN tests on four faces of Fe and Ni, work functions were 0.25 to 1.0 eV too low, and Fe's mean surface energy matched measurement; other magnets' are untested."}, "notes": ["The slab was started in the crystal's magnetic order, and no other was tried at the face.", "The surface stress is rough: in our test on one face of a metal, it went from 0.8 to 1.9 N/m with the mesh and the thickness.", "The moments are sizes, for each element's outermost atoms, however deep those lie. Each is within a sphere whose radius is about 0.4 of its atom's shortest bond, so a change in that bond at the face changes the value by that alone.", "The cut breaks 12.0 Ba–Au (3.39 Å), 12.0 Ba–Co (3.39 Å), 3.0 Au–Au (3.58 Å) and 3.0 Co–N (1.79 Å) bonds per nm², for the two new faces together.", "The slab's two sides differ, so its energy and stress are their means, and any pair of numbers is in the order of the terminations.", "The slab is bare and stoichiometric. A learned potential (PET-OMat) chose its cut and starting positions, from which r²SCAN relaxed it, with its middle held. A reconstruction may have been missed, and no other thickness was tried.", "The values leave out spin–orbit coupling.", "The remaining notes are on the crystal's structure and ground state.", "r²SCAN can give a metal moments that are too large, or that the real one lacks, and can choose the wrong order."], "caution": "Some of these results are doubtful; see the notes after them.", "values": {"mean_surface_energy_J_per_m2": 1.0, "work_function_eV": [2.39, 4.3], "mean_tensile_surface_stress_averaged_over_directions_N_per_m": 0.9, "outer_atoms_move_out_from_slab_middle_A": [{"Ba": 0.25, "N": -0.07}, {"Co": -0.1, "Au": 0.07}], "moment_within_spheres_of_topmost_atoms_μB": [{"Co": 1.45}, {"Co": 1.67}], "their_moment_within_spheres_in_the_crystal_μB": [{"Co": 1.39}, {"Co": 1.39}]}, "structure": {"cell": {"a": 5.769, "c": 3.579}, "sites": [["Ba", "2e", 0, 0.5, 0.5], ["Co", "1a", 0, 0, 0], ["Au", "1c", 0.5, 0.5, 0], ["N", "1b", 0, 0, 0.5]], "relaxed_in": "r²SCAN", "starting_structure": "a calculated one from the Alexandria database", "slab": {"atoms": 20, "thickness_A": 14.3, "surface_cell": {"a": 5.77, "b": 5.77, "gamma": 90.0}}}, "ground_state": {"method": "r²SCAN", "program": "dft", "energy_above_hull_meV_per_atom": 35, "magnetic_order": "antiferromagnetic"}, "notes_on_the_results": {"notes": ["Those differ slightly, which adds to the error of any difference between the runs, and can by itself fail a check.", "Another cut of this face gives 0.89 J/m²."]}, "run_times": {"this_property": ["The learned potential PET-OMat, first guess at the structure, which DFT may not use (10 atoms): 13 s on 4 vCPUs (Intel Xeon).", "The learned potential PET-OMat, screening and relaxations of candidate slabs, 3 runs (at most 96 atoms): from 54 s (1 face) to 5.8 min (12 faces) on 16 vCPUs, summing to 7.7 min.", "r²SCAN relaxation in a fixed cell, 5 runs (spin-polarised, cell with vacuum): from 27 s (20 atoms, 42 k-points, 4 steps) to 5.0 min (40 atoms, 28 k-points, 7 steps) on 16 vCPUs, summing to 9.8 min.", "r²SCAN single point, 8 runs (spin-polarised): from 22 s (10 atoms, 960 k-points) to 2.9 min (20 atoms, 80 k-points, cell with vacuum) on 16 vCPUs, summing to 12 min.", "r²SCAN single point (30 atoms, 56 k-points, spin-polarised, cell with vacuum): 13 min on 16 vCPUs (Intel Xeon).", "Together these used 12 vCPU-hours.", "These runs were for 5 cuts of its faces together."]}}